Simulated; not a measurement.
{"material": "amorphous SiO₂/largely crystalline HfO₂ with an oxide layer of 75% In and 25% Ti", "family": "dipole layers between amorphous silica and largely crystalline hafnia", "design": {"dopant": "In", "codopant": "Ti", "share": 25}, "added_cations_1e14_per_cm2": {"In": 5.44, "Ti": 1.81}, "method": "Learned potentials made this structure. NEP89 quenched the two films, and PET-MAD relaxed them, and then, with every mass set to 25 u, melted the middle of the stack at 5000 K, held it at 3200 K for 4.5 ps, cooled it to 1400 K in 9 ps and then to 100 K, and relaxed it. r²SCAN at 500 eV (PAW, Γ point, dipole correction) then relaxed it for up to 12 steps, towards 0.12 eV/Å. Atoms tagged 0 stayed where the potentials put them, and those tagged 2 moved as one body. The undoped stacks' and crystalline oxides' values were calculated beforehand in the DFT code, with the same PAW files. A threshold shift is the vacuum step of a blank, which is the same stack with a layer of HfO₂, less this stack's.", "check_against_measurements": "This method missed its check: for six elements, differences between mean shifts were 0.32 V off, where 0.25 was allowed and predicting no change gives 0.44. That supports a large change's direction, and not its size. The other quantities are unchecked. No measured shift was compared for In. Measured with Ti alone, in other stacks: about +0.25 V for 1 nm of its oxide (Maeng et al., Applied Physics Letters 96, 082905, 2010).", "limits": "There is no silicon channel, gate metal or fixed charge, and the layer was put at the interface by hand. The potentials have no explicit long-range electrostatics. PET-MAD's energies favour large dipoles more than r²SCAN's do, so it probably exaggerates differences between layers. The slab's free faces can set its gap. The melt's height is fixed by an assumed volume for each oxide, which the added thickness mostly repeats.", "note": "This is one small glass. Its step scatters from glass to glass by 0.6 to 1.2 V, depending on the layer, so only the mean of many is a prediction. A state's shares are as the DFT code divides it among the atoms, and another division would give other shares.", "zero_of_the_shifts": "The blank only adds HfO₂ to HfO₂, which should shift nothing, yet its vacuum step lies 0.26 ± 0.05 V from that of the stack with no layer, for an unknown cause. So the zero of these shifts is unsure by about that much, and those from the blank were mostly more negative than the measured ones. This layer's mean shift is negative from the blank and positive from the stack with no layer, so the calculation doesn't show which way it moves a threshold.", "threshold_shift_of_all_cells_V": {"mean": -0.043, "standard_error": 0.065, "cells": 127, "mean_from_the_stack_with_no_layer": 0.22}, "r2SCAN": {"vacuum_step_hafnia_less_silica_eV": -1.2, "slab_gap_eV": 2.88, "highest_filled_state_shares": {"O": 0.95, "Si": 0.0, "Hf": 0.05, "In": 0.01, "Ti": 0.0}, "lowest_empty_state_shares": {"O": 0.5, "Si": 0.04, "Hf": 0.02, "In": 0.42, "Ti": 0.02}, "threshold_shift_V": 0.202, "largest_force_left_eV_per_angstrom": 0.416, "dopants": {"In": {"effective_coordination_number": 4.88, "oxygen_bond_angstrom": 2.137, "share_of_its_oxygens_on_Si": 0.38, "share_of_its_oxygens_on_Hf": 0.67}, "Ti": {"effective_coordination_number": 4.17, "oxygen_bond_angstrom": 1.847, "share_of_its_oxygens_on_Si": 0.22, "share_of_its_oxygens_on_Hf": 0.67}}, "Si_O_Si_bridges": 41, "oxygens_on_one_Si": 14, "O_O_bonds": 0}, "structure_from_the_learned_potentials": {"cell_angstrom": [10.5, 10.5, 29.0], "elements": "O O Si Si Si Si O Si O O O Si O O O O O O O O Si Si Si Si O O O O O O O Si O O O O O O Si O Si O O O Si Si Si Si O O Si Si Si O O O Si O O O O O O Si Si Si O O O O O O Hf O O O Hf O Hf O O Hf Hf O Hf O O O O Hf O Hf Hf O O O O O O O O O O O O O O O O Hf O O Hf Hf O Hf O O O O Hf Hf Hf O Hf Hf Hf Hf O O O O O O Hf O O O O Hf Hf O O Hf O In In O O In O In O Ti O O O In O O In Ti O O O", "tags": "010000111110011101010010010000100010011011011011111011111011000100110000112111222221222122211122112221212111111212222112121212211211222112112121111111111111111111111", "positions_angstrom": [[1.488, 1.186, 7.014], [3.468, 1.225, 10.24], [5.208, 3.607, 6.358], [2.001, 6.512, 8.579], [0.108, 1.765, 7.709], [2.524, 10.424, 6.788], [8.797, 6.658, 13.246], [8.282, 9.488, 15.008], [8.868, 2.324, 10.799], [6.134, 0.436, 12.677], [8.48, 4.52, 11.852], [10.142, 4.735, 8.009], [2.964, 9.984, 8.307], [9.38, 7.941, 10.451], [4.373, 9.291, 10.155], [8.287, 8.011, 15.604], [0.076, 7.246, 5.215], [7.109, 10.483, 15.497], [6.92, 10.474, 6.227], [8.323, 9.479, 13.322], [5.449, 0.636, 6.561], [6.545, 5.991, 6.5], [3.025, 0.736, 14.482], [3.738, 6.014, 6.223], [5.057, 3.62, 7.975], [6.847, 3.834, 9.799], [7.717, 6.801, 5.744], [5.443, 2.107, 5.881], [2.614, 6.814, 5.391], [1.752, 9.341, 5.857], [2.357, 7.321, 9.91], [5.653, 4.68, 9.038], [9.348, 0.839, 7.199], [1.266, 7.563, 7.583], [6.011, 8.363, 13.332], [9.539, 5.99, 7.188], [3.376, 6.123, 7.808], [4.678, 5.006, 10.332], [7.754, 5.528, 12.868], [9.103, 8.836, 6.33], [6.796, 9.478, 12.525], [0.397, 1.769, 9.257], [10.342, 3.314, 7.228], [9.509, 10.418, 10.491], [8.326, 3.808, 10.425], [9.23, 7.217, 6.144], [2.404, 0.756, 11.437], [5.16, 4.762, 11.91], [5.702, 3.274, 12.194], [9.245, 4.483, 9.307], [10.153, 1.38, 10.621], [4.172, 0.146, 9.186], [3.037, 8.523, 10.781], [8.989, 2.889, 19.32], [0.512, 8.047, 14.331], [1.945, 9.738, 11.045], [0.641, 9.352, 15.352], [7.96, 9.428, 8.424], [0.935, 1.49, 11.641], [7.177, 9.254, 10.963], [6.523, 4.466, 5.932], [3.907, 4.44, 5.795], [3.986, 0.092, 6.041], [8.488, 9.234, 9.994], [1.427, 7.761, 5.966], [8.323, 10.082, 6.997], [4.225, 10.473, 15.242], [2.729, 2.224, 15.133], [5.176, 6.732, 6.033], [1.083, 5.178, 8.619], [6.45, 5.825, 8.151], [5.37, 0.556, 8.18], [7.492, 1.473, 19.634], [3.206, 7.072, 15.293], [7.532, 4.312, 21.963], [2.279, 5.73, 20.177], [5.383, 10.126, 16.827], [9.339, 5.616, 19.968], [7.532, 8.093, 23.342], [0.537, 6.846, 21.76], [4.032, 4.318, 21.972], [5.783, 5.428, 22.246], [4.03, 8.096, 23.348], [5.452, 5.532, 16.24], [5.782, 0.184, 22.255], [0.532, 4.317, 21.972], [9.282, 1.547, 23.735], [1.619, 10.48, 14.756], [2.281, 1.552, 23.742], [4.032, 2.848, 23.366], [5.782, 1.549, 23.732], [0.483, 7.151, 19.714], [7.592, 7.251, 19.722], [7.468, 6.13, 18.043], [2.282, 9.244, 23.779], [2.282, 3.996, 23.785], [2.08, 4.591, 16.183], [6.052, 3.046, 19.538], [9.278, 3.992, 23.784], [0.535, 9.571, 21.962], [4.024, 1.599, 21.779], [5.835, 8.156, 16.254], [2.281, 6.802, 23.726], [3.928, 0.625, 17.951], [7.531, 1.594, 21.777], [5.803, 0.474, 20.206], [4.141, 5.082, 13.178], [4.099, 3.616, 17.74], [5.752, 5.75, 20.098], [5.789, 4.627, 18.344], [6.867, 0.989, 17.694], [4.02, 6.847, 21.762], [7.618, 6.193, 15.908], [0.534, 8.094, 23.347], [5.784, 9.24, 23.774], [2.282, 0.19, 22.26], [7.532, 9.567, 21.956], [2.044, 0.367, 20.079], [5.913, 8.284, 19.571], [4.03, 9.571, 21.962], [2.304, 9.934, 18.296], [0.532, 2.847, 23.367], [2.375, 4.565, 18.522], [9.283, 6.797, 23.714], [0.483, 1.828, 19.604], [9.282, 5.428, 22.246], [2.282, 5.434, 22.251], [4.138, 7.41, 19.757], [7.391, 3.854, 17.209], [5.785, 3.994, 23.785], [7.286, 4.998, 14.33], [0.606, 3.551, 18.227], [5.78, 6.8, 23.713], [0.534, 1.599, 21.78], [7.532, 2.845, 23.363], [0.842, 6.106, 18.055], [9.32, 0.543, 20.122], [9.281, 9.237, 23.772], [9.501, 2.649, 16.363], [7.638, 2.128, 16.06], [9.284, 0.184, 22.255], [9.504, 5.568, 16.268], [7.53, 6.841, 21.758], [9.27, 4.497, 18.134], [3.992, 6.109, 18.229], [9.894, 8.098, 12.441], [0.98, 6.473, 15.959], [7.963, 2.144, 14.034], [9.718, 10.135, 15.437], [4.076, 3.935, 15.489], [0.997, 0.949, 17.784], [1.005, 2.533, 16.301], [3.187, 0.882, 12.868], [4.408, 7.15, 16.633], [3.192, 7.905, 12.221], [2.196, 8.296, 19.596], [2.395, 2.942, 19.746], [4.433, 7.14, 13.526], [3.949, 8.66, 17.771], [6.338, 5.904, 12.095], [4.22, 1.878, 19.637], [6.334, 2.077, 13.422], [1.186, 8.732, 16.754], [9.316, 8.197, 19.473], [5.645, 2.526, 15.13]]}, "structure_after_r2SCAN": {"cell_angstrom": [10.5, 10.5, 29.0], "elements": "O O Si Si Si Si O Si O O O Si O O O O O O O O Si Si Si Si O O O O O O O Si O O O O O O Si O Si O O O Si Si Si Si O O Si Si Si O O O Si O O O O O O Si Si Si O O O O O O Hf O O O Hf O Hf O O Hf Hf O Hf O O O O Hf O Hf Hf O O O O O O O O O O O O O O O O Hf O O Hf Hf O Hf O O O O Hf Hf Hf O Hf Hf Hf Hf O O O O O O Hf O O O O Hf Hf O O Hf O In In O O In O In O Ti O O O In O O In Ti O O O", "tags": "010000111110011101010010010000100010011011011011111011111011000100110000112111222221222122211122112221212111111212222112121212211211222112112121111111111111111111111", "positions_angstrom": [[1.488, 1.186, 7.014], [3.407, 1.289, 10.1], [5.208, 3.607, 6.358], [2.001, 6.512, 8.579], [0.108, 1.765, 7.709], [2.524, 10.424, 6.788], [8.504, 6.9, 13.316], [8.31, 10.121, 14.735], [8.849, 2.42, 10.859], [5.967, 0.425, 12.288], [8.642, 4.788, 11.762], [10.142, 4.735, 8.009], [2.964, 9.984, 8.307], [9.445, 7.97, 10.432], [4.376, 9.324, 10.157], [8.392, 8.699, 15.459], [0.076, 7.246, 5.215], [7.146, 11.167, 15.112], [6.92, 10.474, 6.227], [8.26, 9.801, 13.081], [5.449, 0.636, 6.561], [6.545, 5.991, 6.5], [3.06, 1.223, 14.249], [3.738, 6.014, 6.223], [5.057, 3.62, 7.975], [6.815, 3.898, 9.913], [7.717, 6.801, 5.744], [5.443, 2.107, 5.881], [2.614, 6.814, 5.391], [1.752, 9.341, 5.857], [2.342, 7.353, 9.894], [5.653, 4.68, 9.038], [9.348, 0.839, 7.199], [1.266, 7.563, 7.583], [6.119, 8.404, 13.288], [9.539, 5.99, 7.188], [3.376, 6.123, 7.808], [4.646, 5.106, 10.275], [7.77, 5.52, 12.876], [9.103, 8.836, 6.33], [6.733, 9.53, 12.348], [0.328, 1.759, 9.262], [10.342, 3.314, 7.228], [9.372, 10.471, 10.496], [8.334, 3.89, 10.447], [9.23, 7.217, 6.144], [2.346, 0.856, 11.3], [5.014, 4.756, 11.851], [5.237, 3.195, 12.099], [9.194, 4.473, 9.248], [10.062, 1.408, 10.625], [4.172, 0.146, 9.186], [3.012, 8.575, 10.744], [9.06, 3.722, 18.983], [0.471, 8.54, 14.126], [1.937, 9.805, 10.995], [0.608, 9.873, 15.138], [7.96, 9.428, 8.424], [0.856, 1.506, 11.612], [7.138, 9.068, 10.847], [6.523, 4.466, 5.932], [3.907, 4.44, 5.795], [3.986, 0.092, 6.041], [8.484, 9.204, 9.956], [1.427, 7.761, 5.966], [8.323, 10.082, 6.997], [4.454, 11.192, 14.85], [2.68, 2.728, 14.766], [5.176, 6.732, 6.033], [1.083, 5.178, 8.619], [6.45, 5.825, 8.151], [5.37, 0.556, 8.18], [7.543, 2.307, 19.177], [3.13, 7.737, 15.075], [7.577, 5.146, 21.521], [2.389, 6.544, 19.725], [5.496, 10.928, 16.569], [9.364, 6.463, 19.594], [7.578, 8.927, 22.9], [0.582, 7.68, 21.318], [4.077, 5.152, 21.53], [5.828, 6.263, 21.804], [4.075, 8.93, 22.906], [5.499, 6.353, 15.591], [5.828, 1.019, 21.813], [0.577, 5.151, 21.53], [9.327, 2.381, 23.293], [1.833, 10.811, 14.713], [2.326, 2.386, 23.3], [4.077, 3.682, 22.924], [5.827, 2.383, 23.29], [0.493, 7.994, 19.277], [7.58, 8.095, 19.281], [7.506, 6.942, 17.613], [2.327, 10.078, 23.337], [2.327, 4.831, 23.343], [2.115, 5.18, 15.829], [6.088, 3.876, 19.174], [9.324, 4.826, 23.342], [0.58, 10.405, 21.52], [4.069, 2.433, 21.337], [5.908, 8.994, 16.054], [2.326, 7.636, 23.284], [3.927, 1.399, 17.536], [7.576, 2.428, 21.335], [5.861, 1.29, 19.742], [3.97, 5.256, 13.043], [4.177, 4.381, 17.364], [5.828, 6.583, 19.668], [5.871, 5.406, 17.963], [6.953, 1.845, 17.255], [4.065, 7.681, 21.32], [7.713, 6.83, 15.487], [0.579, 8.928, 22.905], [5.829, 10.074, 23.332], [2.327, 1.024, 21.818], [7.577, 10.401, 21.514], [2.094, 1.171, 19.655], [5.899, 9.111, 19.098], [4.075, 10.405, 21.52], [2.288, 10.706, 17.903], [0.577, 3.681, 22.925], [2.399, 5.293, 18.123], [9.328, 7.631, 23.272], [0.481, 2.602, 19.18], [9.327, 6.262, 21.804], [2.327, 6.268, 21.809], [4.125, 8.192, 19.321], [7.498, 4.649, 16.911], [5.83, 4.828, 23.343], [7.557, 4.966, 14.375], [0.6, 4.261, 17.781], [5.825, 7.634, 23.271], [0.579, 2.433, 21.338], [7.577, 3.679, 22.921], [0.812, 6.761, 17.723], [9.353, 1.343, 19.674], [9.326, 10.072, 23.33], [9.528, 3.216, 15.651], [7.627, 3.058, 15.488], [9.329, 1.018, 21.813], [9.579, 6.202, 15.915], [7.575, 7.675, 21.316], [9.335, 5.352, 17.851], [4.096, 6.855, 17.79], [9.738, 8.294, 12.429], [1.056, 7.054, 15.637], [7.612, 2.503, 13.428], [9.785, 10.791, 14.945], [4.055, 4.417, 15.178], [0.968, 1.671, 17.382], [0.987, 3.213, 15.881], [3.177, 1.17, 12.646], [4.461, 7.967, 16.284], [3.214, 7.969, 12.172], [2.204, 9.097, 19.233], [2.415, 3.73, 19.335], [4.494, 7.254, 13.471], [3.888, 9.427, 17.388], [6.297, 5.746, 12.194], [4.258, 2.669, 19.201], [5.971, 1.996, 13.294], [0.995, 9.316, 16.608], [9.324, 9.01, 19.045], [5.567, 3.034, 14.927]]}, "run_times": ["melt and quench of 2 cells with the learned potential PET-MAD, 64 runs (165 atoms): 2,012 to 5,506 s each on 4 vCPUs (AMD EPYC, Intel Xeon).", "r²SCAN relaxation, 127 runs (165 atoms): 102 to 1,129 s each on 16 vCPUs (AMD EPYC, Intel Xeon).", "HSE06 single point, 4 runs (165 atoms): 474 to 1,427 s each on 16 vCPUs (AMD EPYC, Intel Xeon)."]}